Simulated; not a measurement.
{"formula": "Cu2Al2Te3Se", "space_group": "C2", "property": "lattice thermal conductivity", "of": {"temperature_K": 600}, "method": {"name": "the phonons' Boltzmann equation with three-phonon, four-phonon and isotope scattering, and wave-like tunnelling between branches, on forces from r²SCAN+rVV10", "program": "The DFT code, phono3py 4.13 and FourPhonon 1.3, with our own scripts for the force constants", "known_error": "In our test of r²SCAN near 300 K on 7 crystals with such strongly damped phonons, it was typically a factor of 1.4 from the measured value, and mostly too low."}, "notes": ["Te and Se are ordered here on sites with like surroundings, over which a real sample may mix them at random. The conductivity is the ordered model's. Scattering by disorder is left out, so the disordered alloy's may be several times lower, above all where it mixes unlike masses.", "The conductivity is a mean over directions, for the perfect lattice as it is at 0 K, whether or not that survives to this temperature.", "The force constants were fitted to the forces in 178 randomly displaced supercells, with Born charges found by perturbation theory with r²SCAN.", "The strongest bonds set the cubic forces' share, which says little of a loosely held atom.", "The carriers' medians are weighted by the heat that each mode carries, and that of the free path needn't be the product of the other two. These medians follow whichever modes still carry the heat, so more scattering can raise them.", "Branches are counted from the lowest at each wavevector.", "The phonons' mesh has 1,210 wavevectors, and a listed mode's share of the heat is that of all its equivalent wavevectors together. The modes nearest Γ also stand for the longer waves that the mesh misses, so their shares, and those of the lowest frequencies, depend on the mesh. The four-phonon rates are sampled at random, so the lifetime and share of a mode that is scattered mostly that way can be far off.", "Tunnelling between branches is in the conductivity, and is left out of the shares of the heat and of the medians.", "The grains' walls are taken to scatter every phonon. The values by axis within one grain have the bulk crystal's tunnelling.", "An element's sites are numbered in the order in which the structure lists them.", "Wavevectors q are in the reciprocal axes of the conventional cell.", "The values leave out spin–orbit coupling.", "The remaining notes are on the crystal's structure and ground state.", "r²SCAN+rVV10 puts Cu's and Ag's filled d levels too high, so such a compound's gap is typically 0.6 to 1.1 eV too narrow, and can close."], "caution": "Some of these results are doubtful; see the notes after them.", "structure": {"cell": {"a": 13.076, "b": 5.901, "c": 5.909, "beta": 116.39}, "sites": [["Cu", "4c", 0.1195, 0, 0.8569], ["Al", "4c", 0.1204, 0.474, 0.3827], ["Te", "2a", 0, 0.7421, 0], ["Te", "4c", 0.2498, 0.7359, 0.7594], ["Se", "2b", 0, 0.236, 0.5]], "relaxed_in": "r²SCAN+rVV10", "starting_structure": "a calculated one from the Open Quantum Materials Database"}, "values": {"conductivity_W_per_m_K": 3.7, "conductivity_by_axis_W_per_m_K": {"a": 3.8, "b": 3.5, "c": 3.7}, "isotopically_pure_conductivity_W_per_m_K": 3.7, "conductivity_in_100_nm_grains_W_per_m_K": 2.1, "conductivity_by_axis_within_one_100_nm_grain_W_per_m_K": {"a": 2.0, "b": 2.0, "c": 2.1}, "frequency_below_which_heat_is_carried_in_100_nm_grains_cm-1": {"50%": 43, "90%": 96}, "percent_of_heat_by_the_lowest_three_branches_in_100_nm_grains": 71, "lattice_thermal_diffusivity_mm2_per_s": 2.3, "isochoric_heat_capacity_MJ_per_m3_K": 1.59, "heat_carriers": {"median_free_path_nm": 72, "median_speed_km_per_s": 2.2, "median_lifetime_ps": 30, "percent_of_heat_capacity_that_carries_half_the_heat": 0.55}, "frequency_below_which_heat_is_carried_cm-1": {"50%": 33, "90%": 74}, "percent_of_heat_by_frequency_cm-1": {"0 to 20": 23, "20 to 30": 23, "30 to 40": 18, "40 to 50": 16, "50 to 60": 4, "60 to 70": 4, "70 to 80": 4, "80 to 90": 2, "90 to 100": 1, "over 100": 5}, "percent_of_heat_by_branch": {"1": 35, "2": 30, "3": 18, "4": 2, "5": 3, "6": 2, "7 to 24": 9}, "modes_that_carry_the_most_heat": [{"branch": 1, "at": "q = (1/5, 0, 0)", "equivalent_wavevectors": 2, "frequency_cm-1": 15, "speed_km_per_s": 2.5, "lifetime_ps": 210, "percent_of_heat": 2.4}, {"branch": 1, "at": "q = (0, 0, 1/11)", "equivalent_wavevectors": 2, "frequency_cm-1": 12, "speed_km_per_s": 2.6, "lifetime_ps": 190, "percent_of_heat": 2.2}, {"branch": 3, "at": "q = (0, 0, 1/11)", "equivalent_wavevectors": 2, "frequency_cm-1": 25, "speed_km_per_s": 4.3, "lifetime_ps": 68, "percent_of_heat": 2.2}, {"branch": 2, "at": "q = (1/5, 0, 0)", "equivalent_wavevectors": 2, "frequency_cm-1": 15, "speed_km_per_s": 2.6, "lifetime_ps": 180, "percent_of_heat": 2.1}, {"branch": 3, "at": "q = (1/5, 0, 0)", "equivalent_wavevectors": 2, "frequency_cm-1": 23, "speed_km_per_s": 3.9, "lifetime_ps": 77, "percent_of_heat": 2.1}, {"branch": 2, "at": "q = (0, 1/11, 0)", "equivalent_wavevectors": 2, "frequency_cm-1": 14, "speed_km_per_s": 2.5, "lifetime_ps": 180, "percent_of_heat": 1.9}, {"branch": 3, "at": "q = (0, 1/11, 0)", "equivalent_wavevectors": 2, "frequency_cm-1": 21, "speed_km_per_s": 4.0, "lifetime_ps": 71, "percent_of_heat": 1.9}, {"branch": 2, "at": "q = (1/5, 1/11, −1/11)", "equivalent_wavevectors": 4, "frequency_cm-1": 18, "speed_km_per_s": 2.5, "lifetime_ps": 98, "percent_of_heat": 1.8}], "heat_capacity_weighted_anharmonic_linewidth_percent_of_frequency": 4.3, "that_linewidth_without_four_phonon_scattering_percent": 1.3, "cubic_forces_at_classical_thermal_displacements_percent_of_harmonic": 29, "four_phonon_percent_of_heat_carrying_phonons_scattering": 24, "tunnelling_percent_of_conductivity": 3}, "ground_state": {"method": "r²SCAN+rVV10", "program": "dft", "energy_above_hull_meV_per_atom": 13, "magnetic_order": "none"}, "notes_on_the_results": {"notes": ["The conductivity would be 37% higher without four-phonon scattering, and 1% lower in the relaxation-time approximation.", "Our own correction for the longest sound waves, which phono3py's mesh samples poorly, gives 15% of the conductivity.", "Tunnelling isn't calculated again for the mean values without four-phonon scattering, with one isotope of each element and in grains, but is held at 0.12 W/(m K).", "By the fitted force constants, the lowest optical mode at Γ is 60 cm⁻¹, with 46% of its kinetic energy on Te (31% on Te2 and 16% on Te1) and 42% on Cu; and the lowest mode of the waves that double the cell, at q = (1/2, 1/2, 1/2), is 46 cm⁻¹, with 60% of its kinetic energy on Te (42% on Te2 and 18% on Te1) and 35% on Cu.", "At 600 K its phonons are strongly damped. Heat then also shifts their frequencies, which is left out, and can change the value by a third or more.", "A separate calculation of its harmonic spectrum, by frozen waves, found no imaginary mode at its own wavevectors."]}, "run_times": {"this_property": ["Drawing of randomly displaced supercells: 1 s on 4 vCPUs (AMD EPYC).", "r²SCAN+rVV10 single point, 144 runs: from 7 s (32 atoms, 9 k-points) to 32 s (40 atoms, 9 k-points) on 16 vCPUs (AMD EPYC), summing to 35 min.", "r²SCAN+rVV10 single point, 38 runs (24 atoms): from 19 s (9 k-points) to 28 s (12 k-points) on 4 vCPUs (AMD EPYC), summing to 16 min.", "r²SCAN DFPT permittivity and Born charges with their ground state (8 atoms, 128 k-points, further k-points of its own for the field's response): 50 s on 16 vCPUs (AMD EPYC).", "phono3py and FourPhonon, phonon Boltzmann transport with three-phonon scattering and randomly sampled four-phonon processes, after a fit of force constants to given forces (8 atoms, 1,210 three-phonon q-points): 4.9 min on 16 vCPUs (Intel Xeon).", "Together these used 12 vCPU-hours."]}}